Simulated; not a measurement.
{"formula": "GaAlP2", "space_group": "P-4m2", "property": "point defect", "of": {"defect": "Si on Ga's site"}, "method": {"name": "HSE06 supercell at one k-point, with the atoms held where r²SCAN left them after a search in PBEsol, and corrected for its size", "program": "VASP 6.6.1, with our DFT code for the band gap and the permittivities, and pydefect 0.10.1 for the correction", "known_error": "Twenty donors' levels were 0.13 eV from measured ones on average, but the eight deeper than 0.1 eV were 0.3 off and the worst 1.2."}, "notes": ["Charges from +1 to −1 were calculated, in a supercell of 48 atoms whose images lie 10.2 Å apart. There, at one mean-value k-point, away from Γ, VASP relaxed nine defect structures with PBEsol, and then, with r²SCAN, the best at each charge that the defect held. A relaxation stops, often at its first step in the second functional, once it is predicted to gain under 4 meV more in the first or 8 meV in the second, and that gain is counted. One that runs out of steps may have up to 50 meV left. The size correction (after Kumagai and Oba) uses a static permittivity of 10.4 to 10.5 by axis.", "Only the nearest neighbours are listed, so longer bonds may be left out.", "A shallow level's depth isn't the hybrid's own, since the model takes its mass and permittivity from the study in r²SCAN.", "The remaining notes are on the crystal's structure and ground state.", "The gap in r²SCAN is typically 20 to 30% too narrow, by our tests."], "caution": "Some of these results are doubtful; see the notes after them.", "structure": {"cell": {"a": 3.867, "c": 5.464}, "sites": [["Ga", "1a", 0, 0, 0], ["Al", "1c", 0.5, 0.5, 0.5], ["P", "2g", 0, 0.5, 0.2501]], "relaxed_in": "r²SCAN", "starting_structure": "a calculated one from the Materials Project"}, "values": {"host_band_gap_eV": 2.29, "stable_charges": [1, 0], "transition_levels": [{"charges": "+1/0", "above_valence_band_eV": 2.22, "below_conduction_band_eV": 0.07, "kind": "shallow donor"}]}, "ground_state": {"method": "r²SCAN", "program": "our DFT code", "energy_above_hull_meV_per_atom": 4, "magnetic_order": "none"}, "notes_on_the_results": {"notes": ["VASP then ran HSE06 on three of the defect's structures and on the perfect cell, with the atoms held. Those are the states that were stable in r²SCAN or might become so, and the hybrid hasn't tested any other charge. The valence-band top is the perfect cell's highest level, moved by r²SCAN's step from its k-point to the true top, and the gap of 2.3 eV is HSE06's by our DFT code.", "As the Fermi level rises through the gap, the defect's charge goes from +1 to 0. (+1/0) is shallow: no deeper state of its electron was found, and a hydrogen-like model with a calculated band mass of 0.53 free-electron masses binds it by roughly 0.065 eV. No negative state was found to be stable in the gap (though the crossing (+1/−1) lies only 0.16 eV inside the conduction band).", "Counting from the valence-band top, the study from r²SCAN's energies, in the same gap, has (+1/0) shallow, about 0.065 eV from the conduction-band bottom by a hydrogen-like model.", "At a charge of +1, it has 4 P at 2.28 Å, where Ga had 4 P at 2.37 Å.", "Another form of this crystal is 1 meV per atom lower, so this one may be unstable to a distortion that this supercell can't hold."]}, "run_times": {"this_property": ["Our DFT code, r²SCAN single point (4 atoms, 108 k-points): 3 s on 4 vCPUs (AMD EPYC 9R45).", "Our DFT code, HSE06 single point with band energies (4 atoms, 108 k-points, bands at 1 k-point): 12 s on 16 vCPUs (Intel Xeon).", "Our DFT code, r²SCAN single point with band energies (4 atoms, 216 k-points, bands at 4 k-points): 5 s on 4 vCPUs (Intel Xeon 6975P-C).", "Our DFT code, r²SCAN DFPT Γ-point phonons, permittivity and Born charges with their ground state (4 atoms, 245 k-points, 700-point k-mesh for the density and further k-points of its own for the field's response): 22 s on 4 vCPUs (Intel Xeon 6975P-C).", "pydefect, finite-size charge corrections, 10 runs: 2 to 3 s each on 4 vCPUs, summing to 26 s.", "Its runs, timed or not, include those on the perfect crystal, and the semilocal search for the defect's structures."]}}